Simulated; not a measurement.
{"material": "amorphous Ga₉₄Hf₆ oxide", "nominal_atomic_percent": {"Ga": 37.15, "Hf": 2.37, "O": 60.47}, "how_its_cells_were_made": "The learned potential PET-MAD-S 1.6 cooled 6 melts of about 100 atoms (starting temperature 2900 to 3100 K) at 64 to 68 K/ps, with its pressure corrected to DFT's, to 45% of their starting temperature, and then to 300 K in a few ps. VASP, in r²SCAN+rVV10 without spin, then relaxed each glass's atoms and volume at 0 K. Springs kept the hot anions from pairing. So fast a quench leaves more disorder than a real glass has, and the composition may really crystallise or unmix.", "cells": 6, "density": {"method": "The volume that VASP's r²SCAN+rVV10 gave after the learned potential's quench.", "known_error": "It was 4% from the measured density (root mean square) in 45 oxide glasses and dense films.", "g_per_cm3": 5.63}, "thermal_conductivity": {"method": "Calculated by the harmonic theory of Allen and Feldman, in r²SCAN+rVV10 without spin, by our plane-wave PAW DFT code. That relaxed each cell's atoms again at its volume, to 0.003 eV/Å, and found its force constants by perturbation theory, at 500 eV and Γ. They were interpolated to 4×4×4 wavevectors, with the long-ranged forces of the Born charges. A mode's diffusivity sums its couplings to the others by the heat flux, and we gave that sum's delta function a Gaussian's standard deviation of 1.1 meV, which is four spacings of the lower half of the modes. The modes have Bose–Einstein statistics, and the structure is frozen at every temperature. Anharmonicity, the long free paths of sound waves, any electrons' heat and a film's interfaces are left out.", "known_error": "It usually reads low, and it failed its check on films. For about 55 bulk oxide glasses at room temperature, it gave a median 0.8 of the measured value, and 0.65 to 1.1 for eight in ten. About a quarter of those were measured as diffusivities, which we multiplied by our own heat capacities. For 19 oxide and nitride films the median was 0.8 too, but that range was 0.5 to 1.6, and it predicted the changes between one laboratory's films no better than assuming none. In–Zn and In–Ga–Zn oxides read 0.45 to 0.75, and no oxide of Hf or Zr could be checked. Other temperatures are nearly unchecked, and the cold values can be much lower still, as Si₃N₄'s was at 100 K.", "numerical_tests": "In tests on three to fourteen oxide cells each, other k-points, a higher cutoff or HSE06 moved the value at 300 K by under 2%. Twice the atoms moved Al₂O₃'s by 2%, and SiO₂'s by −1 ± 8%. VASP's force constants, with our own sum, agreed within 3% in two cells.", "at_300_k_w_per_m_k": 0.903, "its_standard_error_over_the_cells": 0.01, "by_cell_at_300_k_w_per_m_k": {"1": 0.927, "2": 0.918, "3": 0.859, "4": 0.917, "5": 0.907, "6": 0.89}, "thermal_diffusivity_at_300_k_mm2_per_s": 0.346, "by_temperature_w_per_m_k": {"100 K": 0.479, "150 K": 0.65, "200 K": 0.765, "250 K": 0.846, "300 K": 0.903, "400 K": 0.974, "500 K": 1.01, "600 K": 1.04}}, "minimum_thermal_conductivity": {"method": "Cahill and Pohl's formula, for comparison, with the speeds of sound from Voigt's averages of VASP's r²SCAN+rVV10 elastic constants. For those a learned potential proposed how the ions follow a strain.", "known_error": "For about 75 oxides and nitrides, the value at 300 K was a median 1.0 times the measured one, and 0.7 to 1.6 for eight in ten. Such cells' Young's moduli average about a fifth under the measured ones, so the speeds are probably a tenth low.", "longitudinal_and_transverse_speeds_km_per_s": [5.5, 2.85], "at_300_k_w_per_m_k": 1.0, "at_high_temperature_w_per_m_k": 1.2}, "thermodynamics": {"method": "Our harmonic sums over the same r²SCAN+rVV10 modes of our DFT code, at constant volume.", "known_error": "They weren't checked against measurements. They leave out anharmonicity, expansion, the glass transition and the configurational entropy.", "heat_capacity_j_per_g_k": {"100 K": 0.188, "150 K": 0.285, "200 K": 0.361, "250 K": 0.42, "300 K": 0.464, "400 K": 0.521, "500 K": 0.554, "600 K": 0.574}, "vibrational_entropy_at_300_k_j_per_k_and_mole_of_atoms": 18.9, "zero_point_energy_mev_per_atom": 71.4}, "vibrations": {"method": "Our sums over the same harmonic r²SCAN+rVV10 modes and Allen–Feldman diffusivities of our DFT code, with the cells pooled. A participation ratio is 1 where all atoms share a mode's energy equally.", "known_error": "They weren't checked against measurements. In four cells of various glasses, VASP's wavenumbers agreed within about 5 cm⁻¹ (root mean square). So small a cell describes the lowest band poorly, and overstates a localised mode's participation ratio.", "columns": ["per cent of the modes", "their mean diffusivity in mm²/s", "per cent of the conductivity at 300 K", "their mean participation ratio at Γ", "per cent of the infrared intensity at Γ, by the Born charges of every cell"], "by_wavenumber_per_cm": {"0 to 50": [1.1, 1.21, 5.2, 0.15, 0.1], "50 to 100": [5.9, 0.575, 13.1, 0.3, 0.7], "100 to 150": [9.7, 0.463, 16.9, 0.35, 1.2], "150 to 200": [9.8, 0.416, 15.0, 0.4, 2.5], "200 to 250": [9.3, 0.378, 12.5, 0.42, 5.5], "250 to 300": [8.4, 0.335, 9.6, 0.42, 6.9], "300 to 350": [7.7, 0.288, 7.1, 0.42, 7.5], "350 to 400": [5.8, 0.222, 3.9, 0.36, 6.9], "400 to 450": [4.2, 0.183, 2.2, 0.23, 7.9], "450 to 500": [4.6, 0.196, 2.3, 0.21, 11.4], "500 to 550": [5.4, 0.221, 2.8, 0.24, 15.3], "550 to 600": [5.8, 0.215, 2.7, 0.24, 11.5], "600 to 650": [5.4, 0.22, 2.3, 0.25, 8.8], "650 to 700": [5.4, 0.211, 2.0, 0.22, 6.1], "700 to 750": [5.1, 0.187, 1.5, 0.19, 4.3], "750 to 800": [4.1, 0.119, 0.7, 0.12, 2.2], "800 to 850": [2.0, 0.064, 0.2, 0.07, 0.9], "850 to 900": [0.2, 0.014, 0.0, 0.03, 0.1]}}, "dielectric_response": {"method": "Perturbation theory in r²SCAN+rVV10 by our DFT code, on a shifted 2×2×2 mesh, with the ions' part from the harmonic modes at Γ. One soft mode can dominate that part in a cell, so these are medians over every cell.", "known_error": "These weren't themselves checked against measurements. In 356 oxide cells both constants were a median 2% above those of a method in VASP, whose static constant erred by about 25% against measured oxides. That one was 1.6 to 1.8 times too high for five of nine films with much La or Zr, and only 0.4 to 0.6 of the four highest measured constants, those of Nb₂O₅, SrTa₂O₆, LaLuO₃ and a bismuth borate.", "electronic_dielectric_constant": 3.67, "static_dielectric_constant": 12.2, "mean_born_charges_e": {"Ga": 2.99, "Hf": 4.74, "O": -2.02}}, "run_times": ["r²SCAN+rVV10 relaxation, perturbation theory with a field and Allen–Feldman sums in our DFT code, 6 runs (99 to 101 atoms): 558 to 706 s each on 16 vCPUs (AMD EPYC)."]}